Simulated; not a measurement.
{"property": "energy of a planar fault", "host": "BeTe", "host_structure": "zinc-blende", "fault": "coherent twin boundary on (1 1 1)", "series": ["The coherent twin boundary on (1 1 1) in zinc-blende crystals", "Planar faults in zinc-blende BeTe"], "definition": "The energy is the excess over the perfect crystal, for each unit of the fault's area. The twin is a rotated one, which keeps the crystal's polarity.", "method": "r²SCAN, with plane waves and PAW, in a periodic cell of 44 atoms with no vacuum, and two boundaries in its 72 Å. The stacking defines the structure, so none was searched for. The atoms and the cell relaxed along the normal, keeping the threefold symmetry. The plane waves faded out smoothly about a cutoff of 300 eV, with Gaussian smearing of 0.01 eV, and energies are taken to zero width. It was relaxed on 7×7×1 k-points, and its energy is on 12×12×1. The DFT code's search for lower electronic states ran on each final structure, and included magnetic ones. HSE06, PBEsol and LDA repeated it as single points on r²SCAN's structures, at 300, 300 and 300 eV. The structures were scaled by 0.991 for PBEsol and 0.982 for LDA, which brings the pure host to that functional's own volume. HSE06 took the coarser mesh, and its energies add r²SCAN's change from that to the finer one. TASK gave band edges alone. There is no spin–orbit coupling, and no vibration or temperature. Neighbours are listed out to 2.99 Å, or to 1.22 times the nearest one's distance if that is more.", "known_errors": "Against measured intrinsic, I2 and single Shockley faults in 20 semiconductors, the median error was 10% (6 mJ/m²) in r²SCAN, 11% in HSE06, 18% in PBEsol and 29% in LDA. r²SCAN missed by a factor of 1.7 to 4.6 in ZnO, where it was low, and in GaN, InN, BeO, ZnS and ZnSe, where it was high. Other stackings' energies weren't checked. Cells half as long again moved 14 faults' energies by 1.2 mJ/m² (0.5%) on average, and at most by 9 (2.5%).", "fault_energy_mJ_per_m2": {"r2SCAN": 11.7, "HSE06": 11.5, "PBEsol": 5.0, "LDA": 5.0}, "agreement": "The methods agree on the sign. They span 6.7, or 81% of their mean size.", "beyond_DFT": {"about": "The random-phase approximation on r²SCAN's orbitals, in the DFT code, for unrelaxed and evenly spaced layers in a cell of 20 atoms, on 9×9×1 k-points, at 570 eV with screening to 300. The estimate adds its difference from r²SCAN there to r²SCAN's relaxed energy. On 19 measured faults such estimates had a median error of 16% (4 mJ/m²), against about 10% for r²SCAN.", "in_that_cell_mJ_per_m2": {"r2SCAN": 12.7, "RPA": 13.1}, "RPA_estimate_mJ_per_m2": 12.1}, "band_edges": {"about": "These are one-electron levels of the repeated cell, with no exciton. Each shift is from the perfect crystal's edge, aligned by the atoms' potentials midway between faults, and a narrowing over the gap means that the bands overlap. r²SCAN looked for the edges at the crystal's valleys and along lines of the plane's zone, and the other functionals took its best k-points, which are in the cell's first two reciprocal vectors. A share is a level's within 4 Å of a fault's middle, where 18% of the atoms lie. A level that the fault binds weakly or repels depends on the faults' spacing, and on the field that their steps of potential leave between them. A shift away from the gap comes from the repetition, and a lone fault has none. Against 12 measured falls of an exciton's energy at stacking faults, HSE06's narrowing had a median error of 23% (0.03 eV). It was within 15% for six of seven faults in 4H-SiC and 78% too large for the (4,1) fault, and 31 to 52% too small in GaN, ZnO and GaAs. Other boundaries' levels weren't checked. Cells half as long again moved five narrowings by 0.02 eV (14%) on average, and more than doubled 3C-SiC's, which is polar.", "HSE06": {"perfect_gap_eV": 2.69, "narrowing_eV": -0.039, "last_filled_level": {"shift_eV": 0.01, "share_near_a_fault": 0.26, "k_in_the_plane": [0.0, 0.0]}, "first_empty_level": {"shift_eV": 0.049, "share_near_a_fault": 0.05, "k_in_the_plane": [0.5, 0.0]}}, "r2SCAN": {"perfect_gap_eV": 2.376, "narrowing_eV": -0.038, "last_filled_level": {"shift_eV": 0.01, "share_near_a_fault": 0.25, "k_in_the_plane": [0.0, 0.0]}, "first_empty_level": {"shift_eV": 0.048, "share_near_a_fault": 0.05, "k_in_the_plane": [0.5, 0.0]}}, "TASK": {"perfect_gap_eV": 3.165, "narrowing_eV": -0.039, "last_filled_level": {"shift_eV": 0.009, "share_near_a_fault": 0.24, "k_in_the_plane": [0.0, 0.0]}, "first_empty_level": {"shift_eV": 0.047, "share_near_a_fault": 0.05, "k_in_the_plane": [0.5, 0.0]}}, "agreement_on_the_narrowing": "The methods agree on the sign. They span 0.001, or 3% of their mean size."}, "rise_in_an_electron's_potential_energy_across_the_fault_towards_the_cation_face_eV": {"r2SCAN": -0.021, "HSE06": -0.02, "PBEsol": -0.023, "LDA": -0.025}, "at_the_fault_r2SCAN": {"energy_for_each_cell_of_the_plane_meV": 10.1, "area_of_that_cell_ang2": 13.86, "on_the_coarser_mesh_mJ_per_m2": 11.7, "expansion_along_the_normal_ang": 0.019, "before_relaxing_mJ_per_m2": 12.6, "layers_by_cubic_or_hexagonal_stacking": "ccccchcccccccccchccccc", "nearest_inequivalent_atoms": [{"element": "Te", "height_ang": -5.32, "stacking": "cubic", "neighbours_ang": "4 Be at 2.450", "bader_charge_e": -1.56}, {"element": "Be", "height_ang": -4.5, "stacking": "cubic", "neighbours_ang": "4 Te at 2.450", "bader_charge_e": 1.56}, {"element": "Te", "height_ang": -2.05, "stacking": "cubic", "neighbours_ang": "4 Be at 2.451", "bader_charge_e": -1.56}, {"element": "Be", "height_ang": -1.23, "stacking": "hexagonal", "neighbours_ang": "3 Te at 2.452, 1 Te at 2.465", "bader_charge_e": 1.56}, {"element": "Te", "height_ang": 1.23, "stacking": "hexagonal", "neighbours_ang": "3 Be at 2.452, 1 Be at 2.465", "bader_charge_e": -1.56}, {"element": "Be", "height_ang": 2.05, "stacking": "cubic", "neighbours_ang": "1 Te at 2.447, 3 Te at 2.452", "bader_charge_e": 1.56}, {"element": "Te", "height_ang": 4.5, "stacking": "cubic", "neighbours_ang": "4 Be at 2.449", "bader_charge_e": -1.56}, {"element": "Be", "height_ang": 5.32, "stacking": "cubic", "neighbours_ang": "4 Te at 2.450", "bader_charge_e": 1.56}]}, "perfect_crystal_r2SCAN": {"space_group": "F-43m (216)", "unstrained_cell_to_which_the_indices_refer": {"a_ang": 5.658, "b_ang": 5.658, "c_ang": 5.658, "alpha": 90.0, "beta": 90.0, "gamma": 90.0}, "bulk_modulus_at_fixed_shape_and_sites_GPa": 59, "unstrained_gap_eV": 2.38, "atoms": [{"element": "Te", "neighbours_ang": "4 Be at 2.450", "bader_charge_e": -1.56}, {"element": "Be", "neighbours_ang": "4 Te at 2.450", "bader_charge_e": 1.56}]}, "structure_r2SCAN": {"space_group": "P6_3mc (186)", "cell_ang": [[4.001, 0.0, 0.0], [2.0, 3.465, 0.0], [0.0, 0.0, 71.907]], "atoms_ang": ["Be 0.000 0.000 -0.019", "Te 0.000 0.000 2.431", "Be 4.001 2.310 3.247", "Te 4.001 2.310 5.697", "Be 2.000 1.155 6.514", "Te 2.000 1.155 8.964", "Be 0.000 0.000 9.780", "Te 0.000 0.000 12.230", "Be 4.001 2.310 13.047", "Te 4.001 2.310 15.496", "Be 2.000 1.155 16.317", "Te 2.000 1.155 18.782", "Be 4.001 2.310 19.604", "Te 4.001 2.310 22.051", "Be 0.000 0.000 22.868", "Te 0.000 0.000 25.318", "Be 2.000 1.155 26.134", "Te 2.000 1.155 28.584", "Be 4.001 2.310 29.401", "Te 4.001 2.310 31.851", "Be 0.000 0.000 32.668", "Te 0.000 0.000 35.118", "Be 2.000 1.155 35.934", "Te 2.000 1.155 38.384", "Be 4.001 2.310 39.201", "Te 4.001 2.310 41.651", "Be 0.000 0.000 42.467", "Te 0.000 0.000 44.917", "Be 2.000 1.155 45.734", "Te 2.000 1.155 48.184", "Be 4.001 2.310 49.001", "Te 4.001 2.310 51.450", "Be 0.000 0.000 52.271", "Te 0.000 0.000 54.736", "Be 4.001 2.310 55.558", "Te 4.001 2.310 58.005", "Be 2.000 1.155 58.821", "Te 2.000 1.155 61.271", "Be 0.000 0.000 62.088", "Te 0.000 0.000 64.538", "Be 4.001 2.310 65.355", "Te 4.001 2.310 67.805", "Be 2.000 1.155 68.621", "Te 2.000 1.155 71.071"]}, "run_times": ["r²SCAN relaxation of the perfect crystal, in the DFT code (2 atoms): 7 s on 8 vCPUs (AMD EPYC).", "r²SCAN relaxation of a fault, with single points of it and of the perfect crystal, in the DFT code (44 atoms): 375 s on 16 vCPUs (Intel Xeon).", "HSE06 single points on r²SCAN's structures, in the DFT code (44 atoms): 873 s on 16 vCPUs (Intel Xeon).", "PBEsol search for the perfect crystal's volume, in the DFT code (2 atoms): 5 s on 8 vCPUs (AMD EPYC).", "PBEsol single points on r²SCAN's structures, in the DFT code (44 atoms): 116 s on 16 vCPUs (Intel Xeon 6975P-C).", "LDA search for the perfect crystal's volume, in the DFT code (2 atoms): 4 s on 8 vCPUs (AMD EPYC).", "LDA single points on r²SCAN's structures, in the DFT code (44 atoms): 103 s on 16 vCPUs (Intel Xeon 6975P-C).", "TASK single points on r²SCAN's structures, in the DFT code (44 atoms): 436 s on 16 vCPUs (Intel Xeon Platinum 8488C).", "r²SCAN single points with the RPA's energy, on short unrelaxed cells, in the DFT code (20 atoms): 1,227 s on 32 vCPUs (Intel Xeon)."]}